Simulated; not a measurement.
{"material": "amorphous SiO₂/largely crystalline HfO₂ with an oxide layer of 75% Zr and 25% La", "family": "dipole layers between amorphous silica and largely crystalline hafnia", "design": {"dopant": "La", "codopant": "Zr", "share": 75}, "added_cations_1e14_per_cm2": {"La": 1.81, "Zr": 5.44}, "method": "Learned potentials made this structure. NEP89 quenched the two films, and PET-MAD relaxed them, and then, with every mass set to 25 u, melted the middle of the stack at 5000 K, held it at 3200 K for 4.5 ps, cooled it to 1400 K in 9 ps and then to 100 K, and relaxed it. r²SCAN at 500 eV (PAW, Γ point, dipole correction) then relaxed it for up to 12 steps, towards 0.12 eV/Å. Atoms tagged 0 stayed where the potentials put them, and those tagged 2 moved as one body. The undoped stacks' and crystalline oxides' values were calculated beforehand in the DFT code, with the same PAW files. A threshold shift is the vacuum step of a blank, which is the same stack with a layer of HfO₂, less this stack's.", "check_against_measurements": "This method missed its check: for six elements, differences between mean shifts were 0.32 V off, where 0.25 was allowed and predicting no change gives 0.44. That supports a large change's direction, and not its size. The other quantities are unchecked. No measured shift was compared for Zr.", "limits": "There is no silicon channel, gate metal or fixed charge, and the layer was put at the interface by hand. The potentials have no explicit long-range electrostatics. PET-MAD's energies favour large dipoles more than r²SCAN's do, so it probably exaggerates differences between layers. The slab's free faces can set its gap. The melt's height is fixed by an assumed volume for each oxide, which the added thickness mostly repeats.", "note": "This is one small glass. Its step scatters from glass to glass by 0.6 to 1.2 V, depending on the layer, so only the mean of many is a prediction. A state's shares are as the DFT code divides it among the atoms, and another division would give other shares.", "zero_of_the_shifts": "The blank only adds HfO₂ to HfO₂, which should shift nothing, yet its vacuum step lies 0.26 ± 0.05 V from that of the stack with no layer, for an unknown cause. So the zero of these shifts is unsure by about that much, and those from the blank were mostly more negative than the measured ones. This layer's mean shift is negative from the blank and positive from the stack with no layer, so the calculation doesn't show which way it moves a threshold.", "threshold_shift_of_all_cells_V": {"mean": -0.254, "standard_error": 0.067, "cells": 128, "mean_from_the_stack_with_no_layer": 0.01}, "r2SCAN": {"vacuum_step_hafnia_less_silica_eV": -0.954, "slab_gap_eV": 3.901, "highest_filled_state_shares": {"Si": 0.03, "O": 0.95, "Hf": 0.02, "La": 0.0, "Zr": 0.0}, "lowest_empty_state_shares": {"Si": 0.0, "O": 0.35, "Hf": 0.07, "La": 0.19, "Zr": 0.39}, "threshold_shift_V": -0.294, "largest_force_left_eV_per_angstrom": 0.095, "dopants": {"La": {"effective_coordination_number": 5.61, "oxygen_bond_angstrom": 2.462, "share_of_its_oxygens_on_Si": 0.4, "share_of_its_oxygens_on_Hf": 0.2}, "Zr": {"effective_coordination_number": 5.37, "oxygen_bond_angstrom": 2.085, "share_of_its_oxygens_on_Si": 0.32, "share_of_its_oxygens_on_Hf": 0.57}}, "Si_O_Si_bridges": 41, "oxygens_on_one_Si": 14, "O_O_bonds": 0}, "structure_from_the_learned_potentials": {"cell_angstrom": [10.5, 10.5, 29.0], "elements": "Si O O O O O O Si O Si O O Si O Si Si O O O O O O O Si O Si Si Si O Si O O Si O Si O O O Si Si O O O O O O Si Si O O O O O O Si Si O O O O O Si Si O O O O Si O Si O Si Hf O O Hf O O Hf Hf Hf O O Hf O O Hf O O O O O O Hf Hf O O Hf O O O O O O O O Hf O O Hf O O Hf Hf O O Hf O O O O O O Hf O Hf O O O Hf O O O Hf Hf Hf Hf O O O O O Hf Hf O O La Zr O O Zr O O O Zr O Zr La O O Zr O O O Zr O O", "tags": "11101010101011101001100101010110001111101001011000011100110100110100000121111222111222112121221211121112111222122122121122212111121221212121222211111111111111111111111", "positions_angstrom": [[7.445, 4.219, 12.063], [2.89, 9.844, 10.961], [1.912, 8.282, 16.241], [4.388, 4.452, 6.056], [10.492, 9.481, 12.039], [7.135, 4.186, 5.989], [10.418, 6.685, 14.292], [8.097, 5.47, 6.365], [6.5, 2.796, 12.05], [2.338, 1.19, 5.801], [6.449, 1.423, 9.778], [5.652, 2.505, 7.434], [5.595, 7.682, 9.612], [6.823, 6.64, 9.87], [5.991, 6.65, 13.59], [0.326, 8.301, 8.426], [8.214, 8.448, 11.87], [5.387, 7.601, 8.034], [7.51, 8.94, 6.968], [6.912, 0.183, 12.162], [4.625, 5.887, 14.105], [2.685, 3.723, 7.769], [7.8, 0.941, 7.558], [0.93, 2.861, 11.16], [9.202, 10.196, 5.412], [6.139, 1.399, 11.343], [0.176, 9.542, 5.744], [2.756, 9.457, 15.497], [9.549, 5.746, 5.664], [3.281, 0.895, 10.878], [5.782, 8.056, 12.686], [5.148, 8.707, 5.772], [6.307, 1.23, 8.206], [0.181, 9.492, 7.358], [2.716, 8.234, 10.605], [3.803, 4.24, 16.307], [9.667, 8.474, 9.571], [4.106, 7.496, 10.198], [7.314, 5.264, 9.141], [5.132, 10.328, 6.029], [6.64, 5.544, 12.576], [1.743, 5.409, 5.829], [5.978, 4.854, 8.27], [10.19, 6.815, 11.547], [0.517, 6.892, 7.636], [3.411, 1.625, 9.443], [3.658, 5.686, 15.413], [0.481, 6.482, 6.062], [0.49, 7.967, 5.276], [2.345, 2.781, 5.343], [3.814, 0.568, 5.483], [6.138, 9.069, 10.293], [1.702, 8.309, 9.338], [1.185, 4.3, 11.804], [2.765, 4.144, 6.198], [6.256, 7.944, 6.704], [7.774, 4.378, 10.438], [6.775, 7.212, 14.882], [8.501, 5.274, 7.94], [4.619, 1.092, 11.698], [6.557, 0.323, 5.366], [7.849, 10.387, 6.297], [6.736, 9.04, 11.811], [9.992, 1.082, 14.345], [1.267, 0.123, 5.171], [1.079, 2.748, 9.54], [5.297, 0.058, 7.654], [2.272, 2.344, 8.514], [1.971, 1.234, 7.384], [5.749, 4.013, 6.88], [7.004, 6.656, 6.085], [9.686, 8.296, 11.211], [10.007, 2.215, 23.394], [2.256, 7.432, 11.925], [7.162, 3.912, 20.241], [0.562, 5.656, 19.686], [9.995, 0.543, 19.787], [3.609, 3.964, 23.82], [2.166, 7.463, 22.298], [4.757, 5.712, 23.386], [3.248, 4.075, 18.431], [4.787, 0.39, 19.869], [4.228, 8.915, 18.554], [10.005, 5.714, 23.402], [6.007, 5.713, 21.801], [6.049, 0.462, 23.768], [0.606, 2.261, 19.672], [9.913, 3.929, 20.121], [8.857, 7.466, 23.829], [6.584, 7.93, 17.659], [8.86, 0.471, 23.828], [1.802, 9.9, 14.249], [8.858, 3.963, 23.824], [4.756, 9.21, 23.392], [0.13, 9.085, 19.804], [0.756, 9.208, 21.817], [10.214, 3.878, 15.786], [5.834, 5.606, 19.731], [8.755, 9.138, 18.76], [0.8, 3.966, 23.766], [6.886, 7.427, 20.115], [4.327, 9.232, 15.157], [7.6, 9.919, 14.989], [3.284, 9.211, 22.004], [4.72, 3.812, 19.788], [1.846, 7.304, 20.062], [1.075, 6.082, 12.751], [8.536, 2.216, 22.004], [0.8, 0.465, 23.767], [7.422, 7.465, 22.295], [2.071, 0.82, 20.165], [3.609, 7.463, 23.819], [10.008, 9.214, 23.404], [2.829, 7.524, 18.057], [8.535, 9.217, 22.017], [3.281, 5.713, 22.003], [8.458, 3.896, 18.681], [0.763, 2.214, 21.811], [2.128, 5.604, 14.802], [9.582, 7.407, 16.641], [0.755, 5.718, 21.815], [3.288, 2.212, 22.01], [6.05, 3.97, 23.767], [5.829, 2.098, 19.617], [3.609, 0.461, 23.823], [6.152, 9.311, 19.344], [2.921, 0.266, 16.544], [6.604, 10.37, 17.62], [1.618, 9.312, 18.538], [7.423, 0.466, 22.3], [9.75, 7.205, 19.869], [8.534, 5.716, 22.014], [6.049, 7.459, 23.763], [8.504, 0.619, 18.241], [7.42, 3.966, 22.295], [3.192, 0.246, 18.629], [4.756, 2.213, 23.399], [9.841, 0.305, 16.727], [6.01, 2.219, 21.816], [9.724, 2.401, 18.067], [0.799, 7.465, 23.776], [6.01, 9.209, 21.81], [2.171, 3.962, 22.294], [2.172, 0.462, 22.296], [10.238, 1.983, 11.745], [8.464, 3.758, 13.186], [7.628, 1.796, 14.2], [3.824, 2.148, 15.877], [4.064, 6.005, 18.927], [7.214, 2.357, 18.134], [8.376, 7.146, 18.238], [2.035, 2.178, 14.933], [5.447, 1.927, 14.927], [2.166, 1.762, 11.723], [0.313, 5.75, 16.065], [9.708, 5.39, 18.032], [0.429, 2.054, 16.166], [9.785, 9.005, 15.06], [7.136, 5.41, 18.207], [3.979, 6.82, 16.485], [6.166, 8.901, 15.926], [1.979, 4.009, 20.066], [1.71, 5.668, 17.831], [1.751, 2.497, 17.869], [0.751, 0.603, 12.925], [7.272, 0.503, 20.115], [4.257, 2.116, 18.003]]}, "structure_after_r2SCAN": {"cell_angstrom": [10.5, 10.5, 29.0], "elements": "Si O O O O O O Si O Si O O Si O Si Si O O O O O O O Si O Si Si Si O Si O O Si O Si O O O Si Si O O O O O O Si Si O O O O O O Si Si O O O O O Si Si O O O O Si O Si O Si Hf O O Hf O O Hf Hf Hf O O Hf O O Hf O O O O O O Hf Hf O O Hf O O O O O O O O Hf O O Hf O O Hf Hf O O Hf O O O O O O Hf O Hf O O O Hf O O O Hf Hf Hf Hf O O O O O Hf Hf O O La Zr O O Zr O O O Zr O Zr La O O Zr O O O Zr O O", "tags": "11101010101011101001100101010110001111101001011000011100110100110100000121111222111222112121221211121112111222122122121122212111121221212121222211111111111111111111111", "positions_angstrom": [[7.451, 4.144, 11.998], [2.907, 9.838, 10.916], [1.856, 7.966, 16.039], [4.388, 4.452, 6.056], [10.501, 9.469, 11.917], [7.135, 4.186, 5.989], [10.305, 6.477, 14.069], [8.097, 5.47, 6.365], [6.467, 2.764, 12.01], [2.338, 1.19, 5.801], [6.442, 1.404, 9.772], [5.652, 2.505, 7.434], [5.61, 7.659, 9.606], [6.83, 6.61, 9.865], [5.954, 6.544, 13.441], [0.326, 8.301, 8.426], [8.237, 8.417, 11.888], [5.387, 7.601, 8.034], [7.51, 8.94, 6.968], [6.89, 0.14, 12.124], [4.59, 5.724, 13.867], [2.685, 3.723, 7.769], [7.8, 0.941, 7.558], [0.881, 2.805, 11.078], [9.202, 10.196, 5.412], [6.117, 1.359, 11.327], [0.176, 9.542, 5.744], [2.612, 9.174, 15.267], [9.549, 5.746, 5.664], [3.276, 0.889, 10.834], [5.77, 7.983, 12.586], [5.148, 8.707, 5.772], [6.307, 1.23, 8.206], [0.181, 9.492, 7.358], [2.724, 8.23, 10.585], [3.686, 3.987, 15.975], [9.611, 8.483, 9.499], [4.113, 7.497, 10.174], [7.324, 5.239, 9.133], [5.132, 10.328, 6.029], [6.662, 5.489, 12.436], [1.743, 5.409, 5.829], [5.978, 4.854, 8.27], [10.203, 6.802, 11.391], [0.517, 6.892, 7.636], [3.434, 1.651, 9.422], [3.601, 5.477, 15.149], [0.481, 6.482, 6.062], [0.49, 7.967, 5.276], [2.345, 2.781, 5.343], [3.814, 0.568, 5.483], [6.188, 9.046, 10.251], [1.687, 8.312, 9.339], [1.177, 4.258, 11.656], [2.765, 4.144, 6.198], [6.256, 7.944, 6.704], [7.794, 4.302, 10.382], [6.734, 7.054, 14.75], [8.501, 5.274, 7.94], [4.597, 1.074, 11.68], [6.557, 0.323, 5.366], [7.849, 10.387, 6.297], [6.75, 9.0, 11.781], [9.84, 0.935, 14.177], [1.267, 0.123, 5.171], [1.021, 2.687, 9.466], [5.297, 0.058, 7.654], [2.272, 2.344, 8.514], [1.971, 1.234, 7.384], [5.749, 4.013, 6.88], [7.004, 6.656, 6.085], [9.687, 8.293, 11.13], [9.921, 1.963, 23.079], [2.273, 7.413, 11.892], [7.084, 3.662, 19.918], [0.471, 5.416, 19.391], [9.909, 0.307, 19.498], [3.523, 3.712, 23.506], [2.081, 7.211, 21.984], [4.672, 5.46, 23.072], [3.169, 3.835, 18.139], [4.695, 0.156, 19.594], [4.162, 8.683, 18.245], [9.919, 5.463, 23.088], [5.921, 5.461, 21.487], [5.963, 0.21, 23.454], [0.526, 2.02, 19.376], [9.826, 3.688, 19.809], [8.772, 7.214, 23.515], [6.497, 7.727, 17.406], [8.775, 0.219, 23.514], [1.58, 9.592, 14.09], [8.772, 3.711, 23.51], [4.67, 8.958, 23.078], [0.027, 8.849, 19.509], [0.671, 8.956, 21.503], [10.227, 3.65, 15.564], [5.764, 5.351, 19.423], [8.63, 8.907, 18.509], [0.714, 3.714, 23.452], [6.807, 7.164, 19.823], [4.175, 8.986, 14.881], [7.438, 9.775, 14.778], [3.199, 8.959, 21.69], [4.651, 3.554, 19.467], [1.772, 7.038, 19.774], [1.071, 6.014, 12.589], [8.45, 1.964, 21.69], [0.715, 0.213, 23.452], [7.336, 7.213, 21.981], [1.988, 0.598, 19.863], [3.523, 7.211, 23.505], [9.922, 8.962, 23.09], [2.772, 7.271, 17.811], [8.449, 8.965, 21.703], [3.195, 5.461, 21.689], [8.379, 3.668, 18.368], [0.678, 1.962, 21.497], [2.072, 5.457, 14.538], [9.515, 7.242, 16.383], [0.669, 5.466, 21.501], [3.202, 1.96, 21.696], [5.964, 3.718, 23.453], [5.746, 1.841, 19.281], [3.524, 0.209, 23.509], [6.07, 9.06, 19.082], [2.787, 0.014, 16.28], [6.473, 10.166, 17.368], [1.549, 9.068, 18.294], [7.337, 0.214, 21.986], [9.669, 6.964, 19.568], [8.448, 5.464, 21.7], [5.963, 7.207, 23.448], [8.418, 0.371, 17.961], [7.334, 3.714, 21.981], [3.11, 0.002, 18.352], [4.67, 1.961, 23.085], [9.752, 0.03, 16.477], [5.924, 1.967, 21.502], [9.643, 2.151, 17.772], [0.713, 7.213, 23.462], [5.924, 8.957, 21.496], [2.085, 3.711, 21.98], [2.086, 0.21, 21.982], [10.207, 1.938, 11.689], [8.439, 3.681, 13.143], [7.556, 1.726, 14.167], [3.675, 1.889, 15.583], [3.987, 5.744, 18.66], [7.144, 2.132, 17.787], [8.284, 6.927, 17.933], [1.884, 1.807, 14.542], [5.284, 1.641, 14.668], [2.142, 1.752, 11.637], [0.232, 5.57, 15.827], [9.623, 5.169, 17.727], [0.315, 1.79, 15.939], [9.577, 8.78, 14.681], [7.053, 5.174, 17.891], [3.948, 6.558, 16.257], [6.011, 8.757, 15.719], [1.899, 3.755, 19.759], [1.639, 5.414, 17.559], [1.685, 2.248, 17.563], [0.772, 0.597, 12.89], [7.186, 0.281, 19.812], [4.174, 1.862, 17.684]]}, "run_times": ["melt and quench of 2 cells with the learned potential PET-MAD, 64 runs (167 atoms): 2,457 to 5,868 s each on 4 vCPUs (AMD EPYC, Intel Xeon).", "r²SCAN relaxation, 128 runs (167 atoms): 83 to 925 s each on 16 vCPUs (AMD EPYC, Intel Xeon).", "HSE06 single point, 4 runs (167 atoms): 431 to 597 s each on 16 vCPUs (AMD EPYC)."]}